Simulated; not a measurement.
{"formula": "WMn4Al3", "space_group": "P4/mmm", "property": "optical response and colour of a metal", "method": {"name": "r²SCAN", "program": "dft", "known_error": "In our tests on 21 metals, its reflectance near 633 nm missed the measured one by 4 percentage points in the median, but by 19 to 28 in copper, TiN and AuAl₂, and in an earlier test by 38 in VN."}, "notes": ["The spectrum is that of independent particles, without local fields or spin–orbit coupling. The free electrons' damping isn't calculated, but taken as 0.1 eV. The transitions between bands are smeared by 0.1 eV, and their lifetimes, which would smooth peaks and dips, are left out.", "A reflectance is a flat surface's at normal incidence, and the colour is that of its mirror reflection in daylight. They and ε are means over polarisations. The film is free-standing and has that mean ε, and the sunlight is AM1.5G. The sphere is far smaller than the wavelength, and a value for a range is a mean over photon energy.", "These are the figures of the magnetic order that is given, and can change much with that order. The plasma energy and colour can be far off if the moments are false.", "The lowest plasmon is taken as the first energy at which ε₁ rises through zero with an ε₂ under 2, or under 5 if that zero is sharp. The strongest peak of energy loss can lie far higher. Over 8 eV ε₁ often grazes zero, so the plasmon can be many eV wide, and another zero could have counted. Its energy hasn't been tested against measurement.", "The remaining notes are on the crystal's structure and ground state.", "r²SCAN can give a metal moments that are too large, or that the real one lacks, and can choose the wrong order.", "r²SCAN's large moments on Mn made several metals' volumes over 5% too large in our tests."], "values": {"unscreened_plasma_energy_of_free_electrons_eV": 2.94, "least_unscreened_plasma_energy_over_polarisations_eV": 0.5, "polarisation_of_plasmon_and_onset": "across c", "lowest_plasmon_eV": 21.05, "interband_onset_eV": null, "reflectance_percent": {"450 nm": 50, "550 nm": 50, "633 nm": 55, "650 nm": 56}, "permittivity_at_633_nm": {"ε1": 4.3, "ε2": 24}, "interband_ε2": {"0.5 eV": 21, "0.75 eV": 25, "1 eV": 26, "1.25 eV": 39, "1.5 eV": 33, "2 eV": 24, "3 eV": 18, "5 eV": 9.4}, "colour_CIELAB": {"L*": 77, "a*": 2, "b*": 2, "C*": 3}, "sunlight_absorbed_by_an_opaque_piece_percent": 45, "daylight_through_a_10_nm_film_percent": 21, "width_of_hyperbolic_range_eV": 0.07, "absorption_of_a_small_sphere_in_water_um2_per_um3": {"400 to 700 nm": 11, "700 to 1350 nm": 3.5}, "mean_interband_ε2_from_800_to_2500_nm": 30}, "structure": {"cell": {"a": 2.959, "c": 12.08}, "sites": [["W", "1a", 0, 0, 0], ["Mn", "2h", 0.5, 0.5, 0.1194], ["Mn", "2h", 0.5, 0.5, 0.369], ["Al", "1b", 0, 0, 0.5], ["Al", "2g", 0, 0, 0.234]], "relaxed_in": "r²SCAN", "starting_structure": "a calculated one from the Alexandria database"}, "ground_state": {"method": "r²SCAN", "program": "dft", "energy_above_hull_meV_per_atom": 101, "magnetic_order": "antiferromagnetic"}, "notes_on_the_results": {"notes": ["The free electrons' plasma energy is 2.94 eV (3.6 across c and 0.5 along c). The plasmon is given for light polarised across c, where the crystal conducts best. That polarisation's ε₁ first rises through zero at 0.57 eV, but with an ε₂ of 27 that is too damped to count as a plasmon. The lowest zero that is sharp, or has little loss, is the plasmon at 21.05 eV.", "Up to 8 eV, the mean ε₂ of the transitions between bands has a local peak of 39 at 1.3 eV. For light polarised across c, the ε₂ of the transitions between bands is already over 1 at 0.3 eV, the lowest energy that is looked at, so no onset is given. A clear window, in which it stays under 1 just above the plasmon, is looked for only where the plasmon lies under 5 eV.", "At 633 nm, by axis, ε is −0.31 + 24i across c and 13 + 26i along c. Depending on the polarisation, it reflects 57% across c and 53% along c, a contrast of 3 points by the unrounded values.", "The absorption of a small sphere of it in water has no strong, clear peak between 0.5 and 5 eV, but rises to 55 μm² per μm³ by 5 eV. The sphere's plasmon needs ε₁ near −3.5 and a small ε₂.", "From 0.3 eV, the lowest energy that is looked at, to 0.37 eV the crystal is hyperbolic: ε₁ is negative for one polarisation and positive for another, and in both larger in size than ε₂. The loss matters least at 0.30 eV, where ε is −83 + 61i across c and 48 + 9.9i along c. Its upper end is set by the negative ε₁, and just beyond it ε is −39 + 41i across c."]}, "run_times": {"this_property": ["r²SCAN single point with independent-particle optics (8 atoms, 864 k-points, 432-point k-mesh for the optics, 102 bands, k·p interpolation between the k-points, spin-polarised): 2.4 min on 4 vCPUs (AMD EPYC)."]}}